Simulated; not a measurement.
{"material": "amorphous Cu₅₀Nb₁₂.₅Ni₁₂.₅Ti₁₂.₅Zr₁₂.₅", "nominal_atomic_percent": {"Cu": 50.0, "Nb": 12.5, "Ni": 12.5, "Ti": 12.5, "Zr": 12.5}, "how_its_cells_were_made": "The learned potential PET-MAD-S 1.6 cooled 6 melts of about 96 atoms (starting temperature 1800 to 2000 K) at 14 to 43 K/ps, with its pressure corrected to DFT's, to 45% of their starting temperature, and then to 300 K in a few ps. VASP, in r²SCAN at one k-point, without spin, then relaxed each glass's atoms and volume at 0 K. So fast a quench leaves more disorder than a real glass has, and the composition may really crystallise or unmix.", "cell": "Number 5 of 6. One cell's values scatter about the glass's.", "atoms_in_the_cell": {"Cu": 48, "Nb": 12, "Ni": 12, "Ti": 12, "Zr": 12}, "structure": {"method": "A learned potential's quench, relaxed in r²SCAN by VASP.", "cubic_cell_side_angstrom": 11.149, "positions_angstrom": {"Cu": [[3.28, 2.45, 8.34], [3.18, 2.84, 3.75], [2.61, 6.79, 6.61], [4.0, 3.66, 1.29], [0.65, 6.24, 5.04], [6.56, 9.66, 7.13], [6.4, 4.41, 0.83], [8.66, 9.83, 8.67], [0.74, 5.14, 10.13], [8.66, 9.21, 3.54], [2.56, 7.53, 4.37], [3.99, 0.73, 4.95], [10.67, 10.26, 5.0], [8.11, 0.42, 2.12], [7.7, 5.99, 10.66], [6.31, 9.38, 9.57], [0.81, 3.69, 4.49], [5.28, 6.04, 2.38], [9.58, 9.29, 1.06], [4.04, 4.83, 7.55], [8.61, 11.02, 6.61], [8.26, 8.29, 10.54], [9.46, 1.13, 8.83], [2.81, 0.9, 2.24], [3.0, 4.01, 10.03], [0.54, 6.64, 7.83], [7.49, 7.56, 8.32], [2.66, 4.56, 5.61], [8.13, 10.9, 10.78], [2.73, 6.39, 9.04], [1.94, 10.8, 6.13], [3.23, 1.61, 10.97], [4.43, 10.32, 3.17], [5.63, 2.9, 8.09], [3.87, 10.46, 0.82], [1.45, 9.95, 1.48], [5.21, 2.85, 10.43], [10.15, 3.54, 8.65], [2.1, 9.88, 3.86], [2.27, 10.6, 10.27], [2.31, 2.22, 6.2], [10.02, 6.88, 0.42], [10.5, 10.91, 2.47], [1.02, 8.57, 5.85], [6.72, 2.01, 4.25], [5.39, 3.87, 3.25], [5.48, 0.35, 10.58], [1.41, 4.24, 7.8]], "Nb": [[8.03, 2.65, 6.75], [4.83, 7.63, 7.7], [4.81, 6.14, 5.08], [10.88, 1.64, 6.69], [7.73, 3.52, 9.55], [5.44, 5.64, 9.55], [2.65, 5.37, 3.08], [4.22, 9.1, 5.6], [9.64, 4.3, 0.37], [10.33, 5.01, 2.97], [0.9, 2.24, 9.72], [6.58, 10.46, 4.64]], "Ni": [[5.84, 7.31, 0.36], [9.6, 3.07, 4.61], [10.88, 10.33, 7.54], [0.84, 0.93, 0.77], [0.96, 5.99, 1.39], [6.09, 0.94, 6.43], [9.34, 6.86, 4.42], [5.97, 8.18, 3.39], [10.48, 8.29, 9.19], [7.32, 1.97, 0.28], [1.59, 0.56, 8.25], [10.41, 2.3, 2.43]], "Ti": [[4.03, 8.53, 10.2], [5.03, 3.2, 5.71], [1.85, 8.98, 8.22], [6.88, 5.26, 7.32], [8.09, 3.14, 2.32], [9.75, 1.58, 0.27], [9.03, 0.9, 4.37], [3.51, 5.95, 0.31], [6.98, 0.75, 8.65], [7.01, 7.66, 5.46], [10.87, 10.52, 10.07], [9.56, 6.02, 9.09]], "Zr": [[1.39, 3.34, 1.31], [7.44, 4.8, 4.59], [9.61, 8.18, 6.64], [10.03, 4.89, 6.32], [0.12, 8.07, 2.99], [5.43, 1.44, 1.99], [1.01, 1.17, 4.03], [6.52, 9.58, 1.32], [7.92, 6.76, 2.13], [4.15, 11.05, 8.01], [1.22, 7.94, 10.94], [3.52, 8.1, 2.07]]}}, "density": {"method": "The volume that VASP's r²SCAN gave after the learned potential's quench.", "known_error": "Against 31 measured amorphous metals it was 3% high on average, and its root-mean-square error in a change was 9%.", "g_per_cm3": 7.84}, "resistivity": {"method": "Calculated by the Kubo–Greenwood formula, in r²SCAN without spin, by our plane-wave PAW DFT code, at 500 eV on a shifted 3×3×3 mesh. The formula's delta function is broadened to a half-width of 0.1 eV at 1/e of its height. The conductivity is averaged over the axes. The structure is VASP's relaxed one, with no thermal motion, so the temperature enters only by the Fermi function. Spin–orbit coupling, localisation beyond the cell, and a real sample's impurities, voids and surfaces are left out.", "known_error": "It narrowly missed our bar on 93 measured amorphous metals with under 40% of Mn, Fe and Co. It was about 10% low on average, and the root-mean-square error of the logarithm was 26% (32% among films), against 53% for one constant. By a split made afterwards, the 71 that are based on transition metals give 21% against 28%, with 83% of clearly different pairs in the right order, where our bar is 85%. All ten that measure over 300 µΩ cm came out at 0.4 to 0.7 of that. Only one of the 93 held nitrogen, and none was a boride or phosphide of an early transition metal.", "at_300_k_microohm_cm": 157.0, "at_other_broadenings_microohm_cm": {"0.05 eV": 158.0, "0.2 eV": 152.0, "0.4 eV": 146.0}, "notes_on_the_results": {"cautions": ["Among the checked alloys that were calculated at 100 to 200 µΩ cm, one constant did as well as this method (22%), so a small difference from another such alloy may not be real."]}}, "density_of_states": {"method": "Our sums over the same levels, in r²SCAN without spin, by our plane-wave PAW DFT code, each broadened by exp(−x²/s²) with s = 0.15 eV, and counting both spins.", "known_error": "It wasn't checked against measurements. A measured Sommerfeld coefficient is larger than the bare one, by the electrons' coupling to vibrations and spins.", "at_the_fermi_level_per_ev_and_atom": 0.72}, "run_times": ["r²SCAN ground state and Kubo–Greenwood sums in our DFT code (96 atoms): 342 s on 16 vCPUs (AMD EPYC)."]}